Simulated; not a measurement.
{"formula": "Zn2InPN4", "space_group": "Pmn2_1", "property": "piezoelectric response", "method": {"name": "r²SCAN, from the Berry phases and stresses of strained cells, the Born charges and the vibrations at Γ, at 0 K", "program": "dft", "known_error": "In our tests of r²SCAN on three crystals like wurtzite, d₃₃ was 2 to 20% from the measured one, and a soft crystal's coefficients, or those whose electrons' and atoms' parts largely cancel, can be much further off."}, "notes": ["The coefficients are the independent ones of one domain, in Voigt's notation, with x along a and y in the plane of a and b. e is for a held strain, and d for a free crystal.", "The remaining notes are on the crystal's structure and ground state.", "The gap in r²SCAN is typically 20 to 30% too narrow, by our tests."], "structure": {"cell": {"a": 6.389, "b": 5.513, "c": 5.226}, "sites": [["Zn", "4b", 0.2477, 0.1693, 0], ["In", "2a", 0, 0.3477, 0.4984], ["P", "2a", 0, 0.6806, 0.0013], ["N", "2a", 0, 0.3912, 0.91], ["N", "2a", 0, 0.6959, 0.3167], ["N", "4b", 0.2096, 0.8222, 0.8864]], "relaxed_in": "r²SCAN", "starting_structure": "a calculated one from the Alexandria database"}, "values": {"largest_longitudinal_e_C_per_m2": 0.93, "largest_longitudinal_d_pC_per_N": 3.9, "largest_shear_d_pC_per_N": 6.6, "size_of_hydrostatic_d_pC_per_N": 0.5, "largest_longitudinal_g_mV_m_per_N": 36.7, "largest_thickness_coupling_k2_percent": 2.4, "largest_shear_thickness_coupling_k2_percent": 3.9, "largest_clamped_film_e31f_C_per_m2": 0.89, "largest_harvesting_figure_GPa": 7.8, "e_C_per_m2": {"e15": -0.4, "e24": -0.46, "e31": -0.61, "e32": -0.53, "e33": 0.93}, "d_pC_per_N": {"d15": -4.7, "d24": -6.6, "d31": -2.4, "d32": -2.0, "d33": 3.9}, "elastic_constants_GPa": {"C11": 313, "C12": 136, "C13": 109, "C22": 287, "C23": 92.9, "C33": 356, "C44": 70.2, "C55": 84.3, "C66": 91.3}}, "ground_state": {"method": "r²SCAN", "program": "dft", "energy_above_hull_meV_per_atom": 0, "magnetic_order": "none"}, "notes_on_the_results": {"notes": ["The longitudinal e is largest in size along c, at +0.93 C/m². Of that, −0.82 comes from the electrons with the atoms held, and +1.75 from the atoms' shifts.", "A plate's most nearly longitudinal thickness vibration has a coupling k² of up to 2.4%, with the plate's normal along c. Along it, the static permittivity with the cell held is 11.3, and the stiffness against stretching is 356 GPa. A shear thickness vibration's k² is up to 3.9%, with the normal along (x, y, z) = (0.54, 0.00, 0.84).", "In a film that its substrate holds in the plane, the transverse coefficient e₃₁,f, which is the charge on its faces for a stretch in the plane, is up to 0.89 C/m² in size, with the film's normal along c. The harvesting figure e₃₁,f²/ε is up to 7.8 GPa, with the normal along c, where the film's relative permittivity is 11.5.", "In size, the largest longitudinal d is 3.9 pC/N, along c. The largest voltage coefficient g of a plate with electrodes on its faces, which is d over the free crystal's permittivity, both along its normal, is 36.7 mV m/N, along c. The largest shear coefficient of any cut is 6.6 pC/N in size, with the field along b, and the shear in a plane that contains the field. The hydrostatic coefficient, which is the polarisation that an equal pressure on all sides gives, is 0.5 pC/N in size. For a field along the polar axis, in whichever sense gives the larger result, the least of the three principal strain coefficients is −2.4 pC/N."]}, "run_times": {"this_property": ["r²SCAN DFPT Γ-point phonons, permittivity and Born charges with their ground state (16 atoms, 96 k-points, 384-point k-mesh for the field's response in a reduced basis): 6.2 min on 16 vCPUs (AMD EPYC).", "r²SCAN single point with Berry-phase polarisation (16 atoms, 252 k-points): 48 s on 4 vCPUs (AMD EPYC).", "r²SCAN single point with Berry-phase polarisation, 6 runs (16 atoms, 252 k-points): 24 to 47 s each on 16 vCPUs, summing to 3.5 min.", "Together these used 2.6 vCPU-hours."]}}